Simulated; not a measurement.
{"formula": "Sr6As3P", "space_group": "P2_1/c", "property": "infrared spectrum", "method": {"name": "r²SCAN+rVV10, from the harmonic vibrations at Γ and the Born charges, with the response to a field in r²SCAN", "program": "dft", "known_error": "In our tests of r²SCAN on 200 measured infrared and Raman lines of 41 crystals, half of the frequencies were within 1.6% and nine in ten within 7%, soft ones worst, but no intensity was compared with a measurement."}, "notes": ["By symmetry, the optical modes are 12Ag + 12Bg, seen in Raman spectra alone; and 17Au + 16Bu, seen in infrared spectra alone.", "Only a few kinds of bond are examined in naming a mode's motion, so it may also stretch others.", "The lines are at their harmonic, transverse frequencies, and a negative one is imaginary. Stability away from Γ wasn't calculated. Intensities are areas, averaged over directions and for a mole of the formula as it's written. A relative one has the largest as 100, and is null where symmetry forbids the line. Brackets give the direction of the field that is absorbed. Only the main shares of the kinetic energy are given.", "The remaining notes are on the crystal's structure and ground state.", "The gap in r²SCAN+rVV10 is typically 20 to 30% too narrow, by our tests."], "caution": "Some of these results are doubtful; see the notes after them.", "values": {"infrared_active_lines": 33, "strongest_line_cm-1": 213, "its_intensity_km_per_mol": 323, "total_intensity_km_per_mol": 2905, "highest_polar_longitudinal_frequency_cm-1": 282, "lines": [{"frequency_cm-1": -20, "symmetry": "Bu (⊥ b)", "relative_intensity": 61, "raman_active": false, "kinetic_energy": "Sr 78%, As 21%"}, {"frequency_cm-1": -15, "symmetry": "Au (∥ b)", "relative_intensity": 0, "raman_active": false, "kinetic_energy": "Sr 87%"}, {"frequency_cm-1": 22, "symmetry": "Bg", "relative_intensity": null, "raman_active": true, "kinetic_energy": "Sr 89%"}, {"frequency_cm-1": 31, "symmetry": "Ag", "relative_intensity": null, "raman_active": true, "kinetic_energy": "Sr 80%, As 20%"}, {"frequency_cm-1": 45, "symmetry": "Au (∥ b)", "relative_intensity": 24, "raman_active": false, "kinetic_energy": "Sr 65%, As 33%"}, {"frequency_cm-1": 50, "symmetry": "Ag", "relative_intensity": null, "raman_active": true, "kinetic_energy": "Sr 95%"}, {"frequency_cm-1": 64, "symmetry": "Bu (⊥ b)", "relative_intensity": 40, "raman_active": false, "kinetic_energy": "Sr 85%", "motion": "stretches Sr–As"}, {"frequency_cm-1": 64, "symmetry": "Au (∥ b)", "relative_intensity": 2, "raman_active": false, "kinetic_energy": "Sr 69%, As 26%"}, {"frequency_cm-1": 66, "symmetry": "Bg", "relative_intensity": null, "raman_active": true, "kinetic_energy": "Sr 65%, As 35%"}, {"frequency_cm-1": 70, "symmetry": "Au (∥ b)", "relative_intensity": 2, "raman_active": false, "kinetic_energy": "Sr 61%, As 34%"}, {"frequency_cm-1": 70, "symmetry": "Bg", "relative_intensity": null, "raman_active": true, "kinetic_energy": "Sr 66%, As 34%"}, {"frequency_cm-1": 70, "symmetry": "Bu (⊥ b)", "relative_intensity": 7, "raman_active": false, "kinetic_energy": "Sr 59%, As 39%"}, {"frequency_cm-1": 72, "symmetry": "Ag", "relative_intensity": null, "raman_active": true, "kinetic_energy": "Sr 61%, As 39%"}, {"frequency_cm-1": 76, "symmetry": "Bu (⊥ b)", "relative_intensity": 11, "raman_active": false, "kinetic_energy": "Sr 67%, As 25%"}, {"frequency_cm-1": 76, "symmetry": "Au (∥ b)", "relative_intensity": 3, "raman_active": false, "kinetic_energy": "Sr 91%"}, {"frequency_cm-1": 81, "symmetry": "Au (∥ b)", "relative_intensity": 0, "raman_active": false, "kinetic_energy": "As 64%, Sr 34%"}, {"frequency_cm-1": 88, "symmetry": "Ag", "relative_intensity": null, "raman_active": true, "kinetic_energy": "Sr 86%"}, {"frequency_cm-1": 89, "symmetry": "Bg", "relative_intensity": null, "raman_active": true, "kinetic_energy": "Sr 88%"}, {"frequency_cm-1": 93, "symmetry": "Au (∥ b)", "relative_intensity": 1, "raman_active": false, "kinetic_energy": "Sr 57%, As 37%"}, {"frequency_cm-1": 99, "symmetry": "Ag", "relative_intensity": null, "raman_active": true, "kinetic_energy": "As 60%, Sr 40%"}, {"frequency_cm-1": 100, "symmetry": "Bu (⊥ b)", "relative_intensity": 0, "raman_active": false, "kinetic_energy": "Sr 51%, As 45%"}, {"frequency_cm-1": 105, "symmetry": "Au (∥ b)", "relative_intensity": 0, "raman_active": false, "kinetic_energy": "Sr 61%, As 36%"}, {"frequency_cm-1": 105, "symmetry": "Bu (⊥ b)", "relative_intensity": 2, "raman_active": false, "kinetic_energy": "Sr 50%, As 47%"}, {"frequency_cm-1": 110, "symmetry": "Bg", "relative_intensity": null, "raman_active": true, "kinetic_energy": "Sr 69%, As 31%"}, {"frequency_cm-1": 116, "symmetry": "Bu (⊥ b)", "relative_intensity": 30, "raman_active": false, "kinetic_energy": "Sr 58%, As 38%"}, {"frequency_cm-1": 118, "symmetry": "Ag", "relative_intensity": null, "raman_active": true, "kinetic_energy": "As 65%, Sr 35%"}, {"frequency_cm-1": 119, "symmetry": "Au (∥ b)", "relative_intensity": 0, "raman_active": false, "kinetic_energy": "Sr 71%, As 25%", "motion": "stretches Sr–As"}, {"frequency_cm-1": 120, "symmetry": "Bg", "relative_intensity": null, "raman_active": true, "kinetic_energy": "Sr 74%, As 26%"}, {"frequency_cm-1": 122, "symmetry": "Ag", "relative_intensity": null, "raman_active": true, "kinetic_energy": "Sr 82%, As 18%", "motion": "stretches Sr–As"}, {"frequency_cm-1": 123, "symmetry": "Bu (⊥ b)", "relative_intensity": 61, "raman_active": false, "kinetic_energy": "Sr 62%, As 36%", "motion": "stretches Sr–As"}, {"frequency_cm-1": 126, "symmetry": "Bg", "relative_intensity": null, "raman_active": true, "kinetic_energy": "As 61%, Sr 39%", "motion": "stretches Sr–As"}, {"frequency_cm-1": 128, "symmetry": "Ag", "relative_intensity": null, "raman_active": true, "kinetic_energy": "Sr 87%", "motion": "stretches Sr–As"}, {"frequency_cm-1": 130, "symmetry": "Ag", "relative_intensity": null, "raman_active": true, "kinetic_energy": "Sr 98%"}, {"frequency_cm-1": 130, "symmetry": "Au (∥ b)", "relative_intensity": 27, "raman_active": false, "kinetic_energy": "Sr 60%, As 39%", "motion": "stretches Sr–As"}, {"frequency_cm-1": 133, "symmetry": "Bg", "relative_intensity": null, "raman_active": true, "kinetic_energy": "Sr 100%"}, {"frequency_cm-1": 136, "symmetry": "Ag", "relative_intensity": null, "raman_active": true, "kinetic_energy": "Sr 99%"}, {"frequency_cm-1": 138, "symmetry": "Bu (⊥ b)", "relative_intensity": 22, "raman_active": false, "kinetic_energy": "Sr 82%, As 17%", "motion": "stretches Sr–As"}, {"frequency_cm-1": 147, "symmetry": "Bg", "relative_intensity": null, "raman_active": true, "kinetic_energy": "Sr 93%", "motion": "stretches Sr–As"}, {"frequency_cm-1": 150, "symmetry": "Bu (⊥ b)", "relative_intensity": 17, "raman_active": false, "kinetic_energy": "As 66%, Sr 31%", "motion": "stretches Sr–As"}, {"frequency_cm-1": 152, "symmetry": "Au (∥ b)", "relative_intensity": 54, "raman_active": false, "kinetic_energy": "As 67%, Sr 32%", "motion": "stretches Sr–As"}, {"frequency_cm-1": 156, "symmetry": "Bg", "relative_intensity": null, "raman_active": true, "kinetic_energy": "As 51%, Sr 49%", "motion": "stretches Sr–As"}, {"frequency_cm-1": 157, "symmetry": "Ag", "relative_intensity": null, "raman_active": true, "kinetic_energy": "As 62%, Sr 38%", "motion": "stretches Sr–As"}, {"frequency_cm-1": 160, "symmetry": "Bu (⊥ b)", "relative_intensity": 53, "raman_active": false, "kinetic_energy": "As 56%, Sr 44%", "motion": "stretches Sr–As"}, {"frequency_cm-1": 160, "symmetry": "Bg", "relative_intensity": null, "raman_active": true, "kinetic_energy": "Sr 71%, As 29%"}, {"frequency_cm-1": 166, "symmetry": "Au (∥ b)", "relative_intensity": 48, "raman_active": false, "kinetic_energy": "As 56%, Sr 41%", "motion": "stretches Sr–As"}, {"frequency_cm-1": 166, "symmetry": "Ag", "relative_intensity": null, "raman_active": true, "kinetic_energy": "Sr 100%"}, {"frequency_cm-1": 174, "symmetry": "Bu (⊥ b)", "relative_intensity": 14, "raman_active": false, "kinetic_energy": "As 65%, Sr 33%", "motion": "stretches Sr–As"}, {"frequency_cm-1": 174, "symmetry": "Bg", "relative_intensity": null, "raman_active": true, "kinetic_energy": "Sr 96%"}, {"frequency_cm-1": 175, "symmetry": "Au (∥ b)", "relative_intensity": 14, "raman_active": false, "kinetic_energy": "As 66%, Sr 33%", "motion": "stretches Sr–As"}, {"frequency_cm-1": 186, "symmetry": "Bu (⊥ b)", "relative_intensity": 22, "raman_active": false, "kinetic_energy": "As 69%, Sr 29%", "motion": "stretches Sr–As"}, {"frequency_cm-1": 187, "symmetry": "Au (∥ b)", "relative_intensity": 9, "raman_active": false, "kinetic_energy": "As 66%, Sr 33%", "motion": "stretches Sr–As"}, {"frequency_cm-1": 213, "symmetry": "Bu (⊥ b)", "relative_intensity": 100, "raman_active": false, "kinetic_energy": "P 86%", "motion": "stretches Sr–P"}, {"frequency_cm-1": 225, "symmetry": "Au (∥ b)", "relative_intensity": 38, "raman_active": false, "kinetic_energy": "P 81%, Sr 17%", "motion": "stretches Sr–P"}, {"frequency_cm-1": 244, "symmetry": "Au (∥ b)", "relative_intensity": 54, "raman_active": false, "kinetic_energy": "P 88%", "motion": "stretches Sr–P"}, {"frequency_cm-1": 244, "symmetry": "Bu (⊥ b)", "relative_intensity": 64, "raman_active": false, "kinetic_energy": "P 88%", "motion": "stretches Sr–P"}, {"frequency_cm-1": 266, "symmetry": "Bu (⊥ b)", "relative_intensity": 80, "raman_active": false, "kinetic_energy": "P 88%", "motion": "stretches Sr–P"}, {"frequency_cm-1": 269, "symmetry": "Au (∥ b)", "relative_intensity": 41, "raman_active": false, "kinetic_energy": "P 88%", "motion": "stretches Sr–P"}]}, "structure": {"cell": {"a": 7.658, "b": 8.133, "c": 13.399, "beta": 124.91}, "sites": [["Sr", "4e", 0.1152, 0.1858, 0.4267], ["Sr", "4e", 0.2419, 0.6904, 0.425], ["Sr", "4e", 0.4006, 0.0782, 0.2527], ["As", "2a", 0, 0, 0], ["As", "4e", 0.2246, 0.0746, 0.7497], ["P", "2d", 0.5, 0, 0.5]], "relaxed_in": "r²SCAN+rVV10", "starting_structure": "a calculated one from the Alexandria database"}, "ground_state": {"method": "r²SCAN+rVV10", "program": "dft", "energy_above_hull_meV_per_atom": 50, "magnetic_order": "none"}, "notes_on_the_results": {"notes": ["The Born charges, as means over directions and each element's atoms, are 2.05 for Sr, −3.03 for As and −3.18 for P. A line's dipole needn't follow from the mean Born charges, since their principal values run from 1.62 to 2.35 for Sr.", "The lowest vibration at Γ, at 20i cm⁻¹, is too near zero to tell whether the crystal would distort."]}, "run_times": {"this_property": ["r²SCAN+rVV10 finite-difference Γ-point phonons with their ground state, 2 runs (20 atoms): 9.2 min (36 k-points) and 33 min (140 k-points) on 16 vCPUs (Intel Xeon).", "r²SCAN DFPT permittivity and Born charges with their ground state (20 atoms, 36 k-points, further k-points of its own for the field's response): 5.6 min on 16 vCPUs (Intel Xeon).", "Together these used 13 vCPU-hours."]}}